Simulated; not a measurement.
{"material": "I4/mcm Ta₅Si₃(101) on Pm-3m ScAl₃(111)", "family": "joints between two conductors", "design": {"substrate": "ScAl3", "film": "Ta5Si3", "fit": 1}, "method": "One abrupt interface between two stoichiometric slabs in vacuum, at 0 K, with the film strained to the substrate. Indices are on the axes of each space group's standard setting. Each crystal was relaxed beforehand in r²SCAN+rVV10 in VASP. The learned potential PET-MAD ranked its faces and endings, and with D3 chose the arrangement, and but for magnetic metals and some other magnets set the film's thinning and inner displacements and each slab's far face, which DFT holds as they are. r²SCAN+rVV10 in our DFT code (PAW, 480 eV, dipole correction) relaxed up to 6 Å on each side of the interface, and the same atoms of each slab alone, for up to three pairs of endings. The values are those of the pair with the highest work of separation less the cost of its two cuts, which is the potential's less what the bare slabs gain in DFT.", "check_against_measurements": {"summary": "The works were compared with published values for 30 pairs. The 6 pairs of solid elements, whose values rest on estimated surface energies, were 0.27 J/m² off (root mean square), but the 24 of a metal on a carbide, nitride or boride, mostly measured as liquid drops and then raised by 28% (the median by which the solid metals' calculated surface energies exceed their liquids' measured surface tensions), were 1.3 J/m² too high on average, and their differences hardly beat predicting none (1.15 against 1.26 J/m²). The work functions of 41 faces, nearly all of elements, were 0.31 eV off, and 0.11 eV too low on average. Works between other compounds, and the distance, are unchecked. About a fifth of the library was added after this comparison: most of its magnets, ordered alloys and semimetals, every crystal of over 24 atoms, and those with Pr, Nd or a noble gas.", "properties": {"work of separation": {"bar": "missed, with an error in a change of 1.18 J/m², against a bar of 0.45 and 1.44 for predicting no change", "least_change_taken_as_resolved": "1.45 J/m²"}, "contact potential": {"bar": "missed, with an error in a change of 0.41 eV, against a bar of 0.30 and 0.82 for predicting no change", "least_change_taken_as_resolved": "0.45 eV"}}}, "warnings": ["Nothing tests how far the two crystals would react in time, or whether this interface could be grown. Other faces, endings or oxygen contents can give very different values."], "substrate": {"formula": "ScAl3", "space_group": "Pm-3m", "lattice_lengths_A": [4.079, 4.079, 4.079], "face": "(111)", "cells_in_the_ending": 1, "outer_planes_before_relaxing": "ScAl₃, ScAl₃ at 2.4 Å", "on_the_relaxed_bare_face": "each element's outermost atom lies at a depth of 0.0 Å for Al and 0.2 Å for Sc", "bare_work_function_eV": 4.4}, "film": {"formula": "Ta5Si3", "space_group": "I4/mcm", "lattice_lengths_A": [9.935, 9.935, 5.081], "face": "(101)", "cells_in_the_ending": 1, "outer_planes_before_relaxing": "Ta, TaSi at 0.5 Å, Ta₂Si at 0.8 Å, Si at 1.2 Å", "on_the_relaxed_bare_face": "each element's outermost atom lies at a depth of 0.0 Å for Ta and 0.1 Å for Si", "note": "The lattice lengths are the unstrained crystal's, and the bare levels the strained film's.", "bare_work_function_eV": 4.27}, "fit": "2 cells of Ta₅Si₃(101) on 4 of ScAl₃(111), with [010] along [1-21], in 115.3 Å² and 176 atoms; the film is strained by +3.4% and +0.6% in the plane and −1.5% along its normal", "values": {"work_of_separation_J_per_m2": 3.09, "shortest_distance_across_A": 2.62, "contact_potential_eV": -0.12}, "standard_errors": {"work_of_separation_J_per_m2": 0.07, "contact_potential_eV": 0.2, "shortest_distance_across_A": 0.03}, "definitions": {"work_of_separation_J_per_m2": "The energy to part the interface into two relaxed slabs, with the film still strained.", "shortest_distance_across_A": "The shortest distance between an atom of the substrate and one of the film.", "contact_potential_eV": "The film's work function less the substrate's, on the bare faces that join.", "standard_errors": "Rough allowances for tied endings, a field in a slab, charge in r²SCAN's bands or a semimetal's gap on the k-mesh. They aren't statistical, and leave out the method's own error."}, "search": ["the learned potential PET-MAD, with D3's dispersion, relaxed 48 placings of 3 pairs of endings, and has a work of separation of 3.54 J/m² for this one", "ScAl₃ ends, before relaxing and in one cell of its face, in ScAl₃, ScAl₃ at 2.4 Å", "Ta₅Si₃ ends, before relaxing and in one cell of its face, in Ta, TaSi at 0.5 Å, Ta₂Si at 0.8 Å, Si at 1.2 Å"], "other_endings": ["in the same DFT with Ta₅Si₃ ending in Ta, Ta at 0.7 Å, TaSi at 1.2 Å, Ta₂Si at 1.5 Å, which ranks 0.05 J/m² behind: contact potential −0.53 eV and work of separation 3.22 J/m², with a bare work function of 3.86 eV for Ta₅Si₃ and Ta–Al nearest across (its joined cell's furthest atom, of Al, moved 0.70 Å)", "in the same DFT with Ta₅Si₃ ending in TaSi, Ta₂Si at 0.4 Å, Si at 0.8 Å, Ta at 1.2 Å, which ranks 0.08 J/m² behind: contact potential −0.26 eV and work of separation 3.20 J/m², with a bare work function of 4.14 eV for Ta₅Si₃ and Si–Al nearest across (its joined cell's furthest atom, of Al, moved 0.70 Å)", "another pair of endings ties with the first, in this ranking or in the potential's alone, so its values could have come first"], "bonding": "shortest distance across 2.62 Å (Si–Al, the film's atom first); contacts within 1.17 times their covalent radii and 0.7 Å of both atoms' shortest: Si–Al 3.5 per nm² at 2.62–2.69 Å, Ta–Al 20.8 per nm² at 2.65–3.36 Å, Ta–Sc 6.1 per nm² at 2.78–3.40 Å, Si–Sc 3.5 per nm² at 2.79–3.06 Å", "structure": {"cell_A": [[0.0, 9.993, 0.0], [-11.538, 0.0, 0.0], [0.0, 0.0, 38.4]], "symbols": "Sc Al Al Al Sc Al Al Al Sc Al Al Al Sc Al Al Al Sc Al Al Al Sc Al Al Al Sc Al Al Al Sc Al Al Al Sc Al Al Al Sc Al Al Al Sc Al Al Al Sc Al Al Al Sc Al Al Al Sc Al Al Al Sc Al Al Al Sc Al Al Al Sc Al Al Al Sc Al Al Al Sc Al Al Al Sc Al Al Al Ta Si Ta Ta Si Ta Si Ta Ta Si Ta Ta Si Ta Si Ta Ta Si Ta Ta Si Ta Si Ta Ta Si Ta Ta Si Ta Si Ta Ta Si Ta Ta Si Ta Si Ta Ta Si Ta Ta Si Ta Si Ta Ta Si Ta Ta Si Ta Si Ta Ta Si Ta Ta Si Ta Si Ta Ta Si Ta Ta Si Ta Si Ta Ta Si Ta Ta Si Ta Si Ta Ta Si Ta Ta Si Ta Si Ta Ta Si Ta Ta Si Ta Si Ta", "substrate_atoms": 80, "positions_from_the_learned_potential_A": [[-5.77, 3.33, 7.65], [-1.46, 0.85, 7.56], [-2.89, 3.31, 7.56], [-4.31, 0.85, 7.56], [-5.77, 0.0, 10.03], [-4.32, 2.49, 9.96], [-2.89, 0.01, 9.96], [-7.22, 2.49, 9.96], [-2.88, 1.67, 12.34], [-7.21, 4.16, 12.34], [-5.77, 1.67, 12.34], [-4.33, 4.16, 12.34], [-5.74, 3.34, 14.73], [-1.42, 0.84, 14.72], [-2.87, 3.29, 14.65], [-4.32, 0.83, 14.7], [-5.83, 9.92, 16.99], [-4.39, 2.41, 17.22], [-2.8, 0.05, 17.05], [-7.18, 2.54, 17.03], [-8.66, 8.33, 7.65], [-4.35, 5.84, 7.56], [-5.77, 8.3, 7.56], [-7.2, 5.84, 7.56], [-8.66, 5.0, 10.03], [-7.2, 7.49, 9.96], [-5.77, 5.01, 9.96], [-10.11, 7.49, 9.96], [-5.77, 6.66, 12.34], [-10.1, 9.16, 12.34], [-8.65, 6.66, 12.34], [-7.21, 9.16, 12.34], [-8.65, 8.31, 14.9], [-4.39, 5.85, 14.67], [-5.77, 8.35, 14.64], [-7.21, 5.83, 14.63], [-8.61, 5.1, 16.89], [-6.81, 7.3, 16.95], [-5.72, 4.87, 17.29], [-10.42, 7.29, 17.24], [-0.0, 3.33, 7.65], [-7.23, 0.85, 7.56], [-8.66, 3.31, 7.56], [-10.08, 0.85, 7.56], [-0.0, 0.0, 10.03], [-10.09, 2.49, 9.96], [-8.66, 0.01, 9.96], [-1.46, 2.49, 9.96], [-8.65, 1.67, 12.34], [-1.44, 4.16, 12.34], [-0.0, 1.67, 12.34], [-10.1, 4.16, 12.34], [-11.51, 3.33, 14.72], [-7.2, 0.84, 14.66], [-8.63, 3.31, 14.69], [-10.1, 0.82, 14.68], [-11.44, 9.95, 17.06], [-10.11, 2.67, 17.95], [-8.65, 0.35, 16.98], [-1.41, 2.46, 17.05], [-2.89, 8.33, 7.65], [-10.12, 5.84, 7.56], [-0.0, 8.3, 7.56], [-1.43, 5.84, 7.56], [-2.89, 5.0, 10.03], [-1.43, 7.49, 9.96], [-0.0, 5.01, 9.96], [-4.34, 7.49, 9.96], [0.0, 6.66, 12.34], [-4.33, 9.16, 12.34], [-2.88, 6.66, 12.34], [-1.44, 9.16, 12.34], [-2.91, 8.32, 14.69], [-10.13, 5.83, 14.68], [-11.54, 8.31, 14.71], [-1.44, 5.84, 14.65], [-2.91, 5.0, 16.84], [-1.49, 7.47, 16.97], [-0.11, 4.94, 17.19], [-4.16, 7.66, 17.98], [-11.52, 7.63, 30.84], [-6.46, 7.18, 30.69], [-1.18, 4.84, 30.44], [-4.63, 5.3, 30.63], [-10.11, 5.48, 30.66], [-7.51, 4.77, 30.21], [-8.26, 2.16, 30.37], [-8.88, 7.71, 29.71], [-10.31, 3.31, 29.15], [-11.07, 8.86, 28.57], [-0.02, 6.24, 28.4], [-3.24, 5.48, 28.41], [-9.02, 5.51, 28.28], [-6.38, 6.26, 28.09], [-1.13, 3.85, 27.9], [-7.73, 3.29, 27.58], [-9.08, 7.69, 26.8], [-9.9, 2.12, 26.48], [-10.41, 4.72, 26.21], [-2.04, 5.48, 26.08], [-7.81, 5.46, 26.08], [-5.2, 4.72, 25.95], [-11.49, 7.12, 25.72], [-6.51, 7.66, 25.32], [-7.9, 3.27, 24.61], [-8.7, 8.81, 24.21], [-9.22, 6.21, 23.98], [-0.81, 5.44, 23.85], [-6.61, 5.48, 23.87], [-9.76, 1.23, 23.74], [-10.28, 3.81, 23.47], [-11.07, 8.26, 23.11], [-6.67, 7.66, 22.38], [-7.46, 2.1, 22.01], [-8.0, 4.7, 21.8], [-11.1, 5.52, 21.6], [-5.41, 5.44, 21.66], [-8.57, 9.7, 21.54], [-9.01, 7.09, 21.22], [-9.82, 2.62, 20.88], [-11.19, 8.23, 20.14], [-0.38, 3.82, 19.85], [-6.78, 6.17, 19.54], [-9.87, 5.45, 19.3], [-4.2, 5.44, 19.36], [-1.61, 6.14, 19.35], [-7.91, 3.75, 19.25], [-8.55, 8.31, 18.8], [-5.75, 2.63, 30.84], [-0.69, 2.19, 30.69], [-6.95, 9.84, 30.44], [-10.4, 0.3, 30.63], [-4.34, 0.48, 30.66], [-1.74, 9.77, 30.21], [-2.49, 7.16, 30.37], [-3.11, 2.71, 29.71], [-4.54, 8.31, 29.15], [-5.3, 3.86, 28.57], [-5.79, 1.24, 28.4], [-9.01, 0.49, 28.41], [-3.25, 0.51, 28.28], [-0.61, 1.27, 28.09], [-6.9, 8.84, 27.9], [-1.96, 8.29, 27.58], [-3.32, 2.69, 26.8], [-4.13, 7.12, 26.48], [-4.64, 9.72, 26.21], [-7.8, 0.48, 26.08], [-2.04, 0.46, 26.08], [-10.97, 9.72, 25.95], [-5.72, 2.12, 25.72], [-0.74, 2.66, 25.32], [-2.13, 8.27, 24.61], [-2.93, 3.81, 24.21], [-3.45, 1.22, 23.98], [-6.58, 0.44, 23.85], [-0.82, 0.49, 23.86], [-4.02, 6.23, 23.77], [-4.5, 8.82, 23.47], [-5.32, 3.27, 23.13], [-0.91, 2.67, 22.33], [-1.67, 7.12, 21.98], [-2.23, 9.7, 21.82], [-5.38, 0.47, 21.59], [-11.15, 0.43, 21.65], [-2.84, 4.76, 21.61], [-3.36, 2.09, 21.4], [-4.07, 7.62, 20.89], [-5.49, 3.23, 20.21], [-6.19, 8.8, 19.77], [-0.94, 1.22, 19.56], [-4.06, 0.48, 19.34], [-9.96, 0.45, 19.35], [-7.38, 1.13, 19.38], [-2.07, 8.78, 19.32], [-2.78, 3.31, 19.2]], "relaxed_positions_A": [[-5.77, 3.33, 7.65], [-1.46, 0.85, 7.56], [-2.89, 3.31, 7.56], [-4.31, 0.85, 7.56], [-5.77, 0.0, 10.03], [-4.32, 2.49, 9.96], [-2.89, 0.01, 9.96], [-7.22, 2.49, 9.96], [-2.88, 1.67, 12.34], [-7.21, 4.16, 12.34], [-5.77, 1.67, 12.34], [-4.33, 4.16, 12.34], [-5.74, 3.34, 14.79], [-1.41, 0.83, 14.74], [-2.87, 3.27, 14.64], [-4.32, 0.82, 14.71], [-5.85, 9.94, 17.02], [-4.41, 2.42, 17.26], [-2.81, 0.03, 17.07], [-7.21, 2.53, 17.05], [-8.66, 8.33, 7.65], [-4.35, 5.84, 7.56], [-5.77, 8.3, 7.56], [-7.2, 5.84, 7.56], [-8.66, 5.0, 10.03], [-7.2, 7.49, 9.96], [-5.77, 5.01, 9.96], [-10.11, 7.49, 9.96], [-5.77, 6.66, 12.34], [-10.1, 9.16, 12.34], [-8.65, 6.66, 12.34], [-7.21, 9.16, 12.34], [-8.65, 8.32, 14.91], [-4.37, 5.83, 14.66], [-5.78, 8.34, 14.65], [-7.2, 5.83, 14.64], [-8.59, 5.11, 16.91], [-6.86, 7.32, 16.98], [-5.75, 4.87, 17.29], [-10.38, 7.28, 17.22], [-0.0, 3.33, 7.65], [-7.23, 0.85, 7.56], [-8.66, 3.31, 7.56], [-10.08, 0.85, 7.56], [-0.0, 0.0, 10.03], [-10.09, 2.49, 9.96], [-8.66, 0.01, 9.96], [-1.46, 2.49, 9.96], [-8.65, 1.67, 12.34], [-1.44, 4.16, 12.34], [0.0, 1.67, 12.34], [-10.1, 4.16, 12.34], [-11.51, 3.33, 14.75], [-7.21, 0.85, 14.66], [-8.64, 3.34, 14.69], [-10.1, 0.81, 14.71], [-11.45, 9.89, 17.11], [-10.09, 2.68, 17.99], [-8.66, 0.31, 17.02], [-1.39, 2.43, 17.07], [-2.89, 8.33, 7.65], [-10.12, 5.84, 7.56], [-0.0, 8.3, 7.56], [-1.43, 5.84, 7.56], [-2.89, 5.0, 10.03], [-1.43, 7.49, 9.96], [-0.0, 5.01, 9.96], [-4.34, 7.49, 9.96], [0.0, 6.66, 12.34], [-4.33, 9.16, 12.34], [-2.88, 6.66, 12.34], [-1.44, 9.16, 12.34], [-2.91, 8.31, 14.72], [-10.13, 5.84, 14.69], [-11.54, 8.3, 14.71], [-1.45, 5.82, 14.65], [-2.94, 4.96, 16.85], [-1.51, 7.42, 16.98], [-0.11, 4.91, 17.23], [-4.17, 7.69, 17.99], [-11.51, 7.64, 30.92], [-6.45, 7.19, 30.77], [-1.17, 4.85, 30.52], [-4.62, 5.31, 30.71], [-10.1, 5.49, 30.73], [-7.5, 4.78, 30.29], [-8.25, 2.17, 30.45], [-8.87, 7.72, 29.79], [-10.3, 3.32, 29.23], [-11.06, 8.87, 28.65], [-0.01, 6.25, 28.47], [-3.23, 5.49, 28.49], [-9.01, 5.52, 28.35], [-6.37, 6.27, 28.17], [-1.12, 3.86, 27.98], [-7.72, 3.3, 27.66], [-9.08, 7.7, 26.88], [-9.89, 2.13, 26.56], [-10.4, 4.73, 26.29], [-2.03, 5.49, 26.16], [-7.8, 5.47, 26.16], [-5.19, 4.73, 26.02], [-11.48, 7.13, 25.8], [-6.5, 7.67, 25.39], [-7.9, 3.28, 24.69], [-8.69, 8.82, 24.29], [-9.21, 6.22, 24.06], [-0.8, 5.46, 23.92], [-6.6, 5.49, 23.93], [-9.76, 1.24, 23.81], [-10.27, 3.82, 23.55], [-11.07, 8.27, 23.17], [-6.67, 7.67, 22.45], [-7.48, 2.12, 22.1], [-7.99, 4.73, 21.85], [-11.09, 5.53, 21.66], [-5.39, 5.47, 21.72], [-8.55, 9.71, 21.59], [-9.02, 7.12, 21.31], [-9.82, 2.64, 20.96], [-11.2, 8.25, 20.22], [-0.37, 3.81, 19.93], [-6.79, 6.16, 19.6], [-9.86, 5.48, 19.35], [-4.19, 5.47, 19.4], [-1.6, 6.1, 19.42], [-7.91, 3.75, 19.3], [-8.59, 8.3, 18.86], [-5.74, 2.64, 30.92], [-0.68, 2.2, 30.77], [-6.94, 9.85, 30.52], [-10.39, 0.31, 30.71], [-4.33, 0.49, 30.73], [-1.73, 9.78, 30.29], [-2.48, 7.17, 30.45], [-3.1, 2.72, 29.79], [-4.53, 8.32, 29.23], [-5.29, 3.87, 28.65], [-5.78, 1.25, 28.47], [-9.0, 0.5, 28.49], [-3.24, 0.52, 28.35], [-0.6, 1.28, 28.17], [-6.89, 8.85, 27.98], [-1.96, 8.3, 27.66], [-3.31, 2.7, 26.88], [-4.12, 7.13, 26.56], [-4.63, 9.73, 26.29], [-7.8, 0.49, 26.16], [-2.03, 0.47, 26.16], [-10.96, 9.73, 26.02], [-5.71, 2.13, 25.8], [-0.73, 2.67, 25.39], [-2.13, 8.28, 24.69], [-2.92, 3.82, 24.29], [-3.44, 1.23, 24.06], [-6.56, 0.45, 23.93], [-0.81, 0.5, 23.92], [-4.0, 6.24, 23.84], [-4.47, 8.82, 23.52], [-5.32, 3.28, 23.2], [-0.92, 2.67, 22.41], [-1.7, 7.13, 22.07], [-2.22, 9.73, 21.86], [-5.38, 0.49, 21.63], [-11.13, 0.45, 21.7], [-2.84, 4.77, 21.67], [-3.37, 2.12, 21.48], [-4.09, 7.66, 20.94], [-5.49, 3.28, 20.3], [-6.23, 8.81, 19.84], [-0.98, 1.2, 19.63], [-4.03, 0.49, 19.39], [-9.96, 0.47, 19.39], [-7.39, 1.15, 19.44], [-2.07, 8.74, 19.37], [-2.76, 3.33, 19.25]], "largest_force_eV_per_A": 0.017}, "run_times": ["structure search with the learned potential PET-MAD and D3 (176 atoms): 408 s on 16 vCPUs (AMD EPYC).", "r²SCAN+rVV10 relaxation of a slab in our DFT code, 7 runs (80 to 176 atoms): 54 to 428 s each on 16 vCPUs (Intel Xeon).", "r²SCAN+rVV10 single point of a slab in our DFT code, 3 runs (176 atoms): 190 to 364 s each on 60 vCPUs (Intel Xeon).", "r²SCAN+rVV10 single point of a slab in our DFT code, 4 runs (80 to 96 atoms): 119 to 142 s each on 16 vCPUs (Intel Xeon)."]}